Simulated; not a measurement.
{"formula": "Ba2AgO2Cl", "space_group": "R-3m", "property": "spin–orbit splittings at the band edges", "method": {"name": "r²SCAN with spin–orbit coupling", "program": "dft", "known_error": "In our tests on 11 semiconductors with no atom heavier than tellurium, r²SCAN's split-off energies were typically 5% under the measured ones (in Carrier and Wei, arXiv:cond-mat/0403409), while its gaps are usually too narrow, and its spin splittings have had only one test against measurement (Sakano et al., arXiv:1205.3005)."}, "notes": ["The bands, and so the gap, were made self-consistent with spin–orbit coupling, with no atom moved.", "The crystal has an inversion, which with time reversal keeps every level twofold, so no band's spins are split.", "Coordinates of k are in the reciprocal axes of the conventional cell.", "The remaining notes are on the crystal's structure and ground state.", "r²SCAN+rVV10 puts Cu's and Ag's filled d levels too high, so such a compound's gap is typically 0.8 to 1.5 eV too narrow, and can close."], "values": {"r²SCAN_gap_without_the_coupling_eV": 3.08, "r²SCAN_gap_with_the_coupling_eV": 3.07, "valence_top_at": "near k = (0.28, 0.28, 1.5)", "conduction_bottom_at": "zone-boundary point k = (0.5, 0, 0.5)", "valence_spin_splitting_meV": 0, "valence_spin_splitting_coefficient_α_eV_Å": 0, "conduction_spin_splitting_meV": 0, "conduction_spin_splitting_coefficient_α_eV_Å": 0}, "structure": {"cell": {"a": 4.23, "c": 29.702}, "sites": [["Ag", "3a", 0, 0, 0], ["Ba", "6c", 0, 0, 0.2416], ["O", "6c", 0, 0, 0.068], ["Cl", "3b", 0, 0, 0.5]], "relaxed_in": "r²SCAN+rVV10", "starting_structure": "a calculated one, made by putting other elements into a structure from the Materials Project or the Crystallography Open Database and relaxing it with the learned potential PET-OMat"}, "ground_state": {"method": "r²SCAN+rVV10", "program": "dft", "energy_above_hull_meV_per_atom": 21, "magnetic_order": "none"}, "notes_on_the_results": {"notes": ["Without the coupling, neither edge is a threefold level that lies clear of the other bands, so no split-off energy is given."]}, "run_times": {"this_property": ["r²SCAN single point, 2 runs (6 atoms): 7 s (100 k-points) and 10 s (338 k-points) on 4 vCPUs (Intel Xeon).", "r²SCAN single point with band energies, 3 runs (6 atoms, 100 k-points): from 9 s (bands at 33 k-points) to 11 s (bands at 61 k-points) on 4 vCPUs (Intel Xeon), summing to 29 s.", "r²SCAN+SOC single point with band energies (6 atoms, 100 k-points, with a search for the band edges over many further k-points): 10 s on 16 vCPUs (Intel Xeon).", "Together these used 5.7 vCPU-minutes."]}}